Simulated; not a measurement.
{"formula": "Co5Rh", "space_group": "C2/m", "property": "orbital make-up of the electronic states", "method": {"name": "r²SCAN, with Löwdin's projections of the states", "program": "our DFT code", "known_error": "In our tests on 61 crystals, our DFT code and VASP agreed within 0.05 eV on a centre and 1 point on a share nine times in ten, but another choice of orbitals often changes a share by 10 to 60% of itself, and typically moves a centre by 0.1 eV, or by 0.3 for an early metal's d and 0.7 for a metal's p."}, "notes": ["Our DFT code projects the states on free atoms' orbitals, made orthogonal by Löwdin's method, and our own script averages over energy, so counts and shares are approximate.", "A shell's centre is the mean energy of the middle 80% of its filled states, over all its element's atoms, and its marks are the means around their 10% and 90% points. Its count includes its share of the bonds, so a formally empty shell has one too.", "Energies are from the Fermi level, and states are counted down to −12 eV. A shell may have gaps between its marks, so its centre is a mean and needn't be a level. Weight in a distant band can pull a mark far out, and the centre too.", "Densities of states are of both spins, and are converged to about 5%, except beside narrow peaks and in dips. Those at the Fermi level are averaged over about 0.1 eV, so beside a steep edge they take in its tail.", "The rest of the states lies in shells that aren't named, such as most elements' outer s, or in no orbital, as between the atoms. Most metals' empty p shells aren't projected on, so their neighbours' counts and shares take in part of that weight.", "The remaining notes are on the crystal's structure and ground state.", "r²SCAN puts the magnetic metals Cr, Fe and Co too low in energy beside many of their compounds, so one that has been made can seem unstable, most of all where that element is among its competing phases.", "r²SCAN can give a metal moments that are too large, or that the real one lacks, and can choose the wrong order."], "caution": "The crystal's structure or ground state is in some doubt; see the notes after the results.", "structure": {"cell": {"a": 9.033, "b": 2.826, "c": 5.759, "beta": 108.52}, "sites": [["Co", "2a", 0, 0, 0], ["Co", "4i", 0.3229, 0, 0.6732], ["Co", "4i", 0.3311, 0, 0.1522], ["Rh", "2c", 0, 0, 0.5]], "relaxed_in": "r²SCAN", "starting_structure": "a calculated one from the Alexandria database"}, "values": {"filled_shells": {"Co 3d": {"electrons_per_atom": 7.7, "centre_eV": -3.29, "lower_mark_eV": -5.4, "upper_mark_eV": -1.3}, "Rh 4d": {"electrons_per_atom": 8.4, "centre_eV": -3.26, "lower_mark_eV": -5.6, "upper_mark_eV": -1.0}}, "states_at_the_fermi_level_per_eV_per_atom": 0.86, "mean_states_per_eV_per_atom_in_ranges_from_the_fermi_level": {"−1.5 to 0 eV": 0.72, "−0.3 to 0 eV": 0.79, "0 to 0.3 eV": 0.97, "0 to 1.5 eV": 1.27}, "shares_at_the_fermi_level_percent": {"Co 3d": 77, "Rh 4d": 13, "the rest": 10}, "states_at_the_fermi_level_per_eV_per_atom_of_its_element": {"Co 3d": 0.79, "Rh 4d": 0.64}}, "ground_state": {"method": "r²SCAN", "program": "our DFT code", "energy_above_hull_meV_per_atom": 10, "magnetic_order": "ferromagnetic"}, "notes_on_the_results": {"notes": ["Within 1.5 eV of the Fermi level the density of states, per eV and atom and averaged over about 0.1 eV, is highest (1.90) at +1.05 eV. It stays above half of that from +0.12 to +1.23 eV. Within 1.5 eV of the Fermi level it is lowest (0.44) at the upper end of that range.", "The remaining notes are on the crystal's structure and ground state.", "The crystal's relaxation began in space group Cm with 6 atoms in the primitive cell, and ended within 0.03 Å of the higher symmetry of space group C2/m.", "The ground state leaves out spin–orbit coupling, which is strong on Rh, and can change or remove the moments, and with them the order and any gap."]}, "run_times": {"this_property": ["Our DFT code, r²SCAN single point with density of states (6 atoms, 1,183 k-points, 6,912-point k-mesh for the density of states, spin-polarised): 90 s on 16 vCPUs (AMD EPYC)."]}}